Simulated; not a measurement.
{"formula": "SrCr2F6", "space_group": "C2/m", "property": "electric field gradients and quadrupole couplings", "method": {"name": "r²SCAN+U (U = 1 eV on Cr)", "program": "dft", "known_error": "In our tests on 74 crystals, none a known magnet or with a U, 83 quadrupole couplings lay typically 10% from the measured ones, but small ones can be far off, and in four salts with nearly degenerate d orbitals Fe's Mössbauer splittings were mostly 1.6 to 3 times too large."}, "notes": ["The gradients are for atoms at rest. Vzz is the tensor's principal value of largest size. A coupling is the size of eQVzz/h, for the isotope's tabulated quadrupole moment Q (Stone, IAEA, INDC(NDS)-0833, 2021). A site's number counts its element's sites in the structure's order.", "The gradients are those of the magnetic state, whose order, uneven filling of the orbitals or slight distortion can give a site a gradient or an asymmetry that the structure's symmetry forbids. Where it makes a site's atoms differ, the largest is given. An NQR line leaves out the hyperfine field of that order, which would split it.", "The remaining notes are on the crystal's structure and ground state.", "In our tests on five chlorides and bromides, the gap in r²SCAN with a U was up to 1.5 eV too narrow. We have tested no fluoride, whose gap may be several eV too narrow.", "r²SCAN+U can choose the wrong magnetic order, or give one to a crystal that really has none."], "caution": "The crystal's structure or ground state is in some doubt; see the notes after the results.", "structure": {"cell": {"a": 5.936, "b": 9.096, "c": 5.14, "beta": 94.42}, "sites": [["Sr", "2a", 0, 0, 0], ["Cr", "4h", 0, 0.3325, 0.5], ["F", "4i", 0.3561, 0, 0.2876], ["F", "8j", 0.1556, 0.1824, 0.7218]], "relaxed_in": "r²SCAN+U (U = 1 eV on Cr)", "starting_structure": "a calculated one from the Alexandria database"}, "values": {"sites": {"Sr": {"Vzz_1e21_V_per_m2": 3.87, "asymmetry": 0.65, "isotope": "87Sr", "quadrupole_coupling_size_MHz": 28.6, "highest_NQR_line_MHz": 4.59}, "Cr": {"Vzz_1e21_V_per_m2": -4.9, "asymmetry": 0.17, "Vzz_axis": "at 87° to its shortest bond (to F)", "isotope": "53Cr", "quadrupole_coupling_size_MHz": 17.8, "highest_NQR_line_MHz": 8.93}, "F1": {"Vzz_1e21_V_per_m2": -5.4, "asymmetry": 0.26}, "F2": {"Vzz_1e21_V_per_m2": 4.97, "asymmetry": 0.76}}}, "ground_state": {"method": "r²SCAN+U", "program": "dft", "energy_above_hull_meV_per_atom": 71, "magnetic_order": "antiferromagnetic"}, "notes_on_the_results": {"notes": ["By Löwdin's projections, Cr's d orbitals hold 4.41 electrons, and dxy + dx²−y² − (dxz + dyz)/2 − dz² is −0.70, with z along the axis of Vzz. These counts move charge from anions to cations, so they compare only between sites with like neighbours, and to about 0.03 electron. A positive imbalance makes Vzz more positive, but uneven p orbitals, which aren't counted, often outweigh it.", "The remaining notes are on the crystal's structure and ground state.", "The lowest calculated mixture of competing phases rests on the fitted energy of Cr, with which that metal's compounds are usually off by 0.1 eV for each of its atoms, and seldom by over 0.3. Alloys and other metal-rich compounds of Cr are left out in r²SCAN+U, and one of them might lower the mixture.", "The electrons with a U may settle in several states, and this is the lowest that a search found in this cell."]}, "run_times": {"this_property": ["r²SCAN+U single point with electric field gradients (18 atoms, 144 k-points, spin-polarised): 29 s on 16 vCPUs (AMD EPYC).", "r²SCAN+U single point (18 atoms, 144 k-points, spin-polarised): 33 s on 16 vCPUs (AMD EPYC).", "Together these used 17 vCPU-minutes."]}}